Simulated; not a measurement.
{"formula": "KZnSbS3", "space_group": "P2_1/m", "property": "relaxed structure and formation energy", "method": {"name": "r²SCAN+rVV10", "program": "dft"}, "notes": ["A learned potential took the relaxation's first steps, and DFT finished it. No distortion of lower symmetry was looked for, except any that an order of spins or orbitals brings, so the crystal may be unstable against one.", "The values with spin–orbit coupling rest on a further run, with no atom moved. All the others leave it out.", "The hull is built from a list of measured and predicted phases of these elements, in the same method. Most of those were relaxed by a learned potential and then loosely by DFT, which in a few left the potential's cell as it was.", "A label such as S1 counts that element's sites, in the structure's order.", "The formation energy is relative to bcc K, hcp Zn, rhombohedral Sb and orthorhombic S₈.", "Our list of phases has no other structure of this formula, so none was compared.", "The gap in r²SCAN+rVV10 is typically 20 to 30% too narrow, by our tests."], "values": {"formation_energy_eV_per_atom": -0.847, "energy_above_hull_meV_per_atom": 57, "cohesive_energy_eV_per_atom": 3.29, "band_gap_eV": 2.11, "gap_is_direct": false, "least_direct_gap_eV": 2.24, "density_g_per_cm3": 3.37, "volume_Å3_per_atom": 26.44, "magnetic_order": "none", "formation_energy_with_spin_orbit_eV_per_atom": -0.842, "band_gap_with_spin_orbit_eV": 2.03, "least_direct_gap_with_spin_orbit_eV": 2.15, "dimensions_of_bonding": 3, "is_polar": false, "nearest_neighbours_Å": {"Zn–S": 2.34, "Sb–S": 2.44, "K–S": 3.18}, "neighbours": {"K": "7 S at 3.18 to 3.34 Å", "Zn": "4 S (1 at 2.34, 2 at 2.35 and 1 at 2.41 Å) [ZnS₄ tetrahedron, angles 103 to 113°]", "Sb": "5 S (1 at 2.44, 2 at 2.70 and 2 at 2.83 Å)", "S1": "1 Zn at 2.34 Å, 2 Sb at 2.70 Å and 3 K (1 at 3.26 and 2 at 3.34 Å)", "S2": "3 Sb (1 at 2.44 and 2 at 2.83 Å) and 2 K at 3.18 Å", "S3": "3 Zn (2 at 2.35 and 1 at 2.41 Å) and 2 K at 3.21 Å"}, "shortest_distances_of_other_pairs_Å": {"Zn–Zn": 2.97, "Zn–Sb": 3.63, "K–Zn": 3.68, "K–K": 3.91, "Sb–Sb": 3.91}, "lowest_mixture_of_other_formulas": [{"formula": "KSbS2", "space_group": "C2/c", "share_of_atoms": 0.667, "formation_energy_eV_per_atom": -0.869, "structure_is_from": "the Materials Project"}, {"formula": "ZnS", "space_group": "F-43m", "share_of_atoms": 0.333, "formation_energy_eV_per_atom": -0.973, "structure_is_from": "the Materials Project"}], "energy_above_that_mixture_meV_per_atom": 57}, "structure": {"cell": {"a": 8.931, "b": 3.913, "c": 9.2, "beta": 99.25}, "sites": [["K", "2e", 0.1538, 0.25, 0.2063], ["Zn", "2e", 0.0967, 0.25, 0.5938], ["Sb", "2e", 0.6388, 0.25, 0.15], ["S", "2e", 0.1534, 0.25, 0.8516], ["S", "2e", 0.5939, 0.25, 0.8811], ["S", "2e", 0.8258, 0.25, 0.5145]], "relaxed_in": "r²SCAN+rVV10", "before_relaxation": {"source": "a calculated one from the Alexandria database", "space_group": "P2_1/m", "cell": {"a": 9.172, "b": 3.97, "c": 9.375, "beta": 101.35}, "sites": [["K", "2e", 0.1672, 0.25, 0.2129], ["Zn", "2e", 0.0946, 0.25, 0.597], ["Sb", "2e", 0.6442, 0.25, 0.1447], ["S", "2e", 0.1527, 0.25, 0.8544], ["S", "2e", 0.5847, 0.25, 0.876], ["S", "2e", 0.8272, 0.25, 0.5076]]}}, "notes_on_the_results": {"notes": ["Through its 4 S, Zn shares edges with 2 Zn, and corners with 2 Zn (Zn–S–Zn 113°) and 2 Sb. Through its 5 S, Sb shares edges with 4 Sb, and corners with 2 Zn. That count leaves out K.", "No moments survive from a start with parallel spins.", "The band gap is indirect, from a point near k = (0.27, 0.14, 0.12) to the zone-boundary point k = (0.5, 0, −0.5). The least direct gap lies at the zone-boundary point k = (0.5, 0, 0). Here k is in the reciprocal axes of the conventional cell."], "on_the_method": {"known_error": "On compounds with a large volume per atom in our tests, it missed measured formation enthalpies by 0.06 eV per atom and volumes by 1.7% on average. Its competing phases and elements may have used any of our builds. Put on one zero, their energies agreed within 0.13 meV per atom in nine of ten, but about one magnetic run in fifty ended in another state."}}, "run_times": {"relaxation_and_ground_state": ["The learned potential PET-MAD, first guess at the structure, which DFT may not use (12 atoms): 11 s on 4 vCPUs (AMD EPYC).", "r²SCAN+rVV10 single point, 2 runs (12 atoms): 11 s (24 k-points) and 32 s (30 k-points, spin-polarised) on 4 vCPUs (Intel Xeon).", "r²SCAN+rVV10 single point (12 atoms, 120 k-points): 7 s on 16 vCPUs (Intel Xeon).", "r²SCAN+rVV10 relaxation (12 atoms, 30 k-points, 8 steps): 10 s on 16 vCPUs (Intel Xeon).", "r²SCAN+rVV10 single point with band energies, 2 runs (12 atoms, 36 k-points): 8 s (bands at 52 k-points) and 11 s (bands at 94 k-points) on 16 vCPUs (Intel Xeon).", "r²SCAN+rVV10 single point with band energies (12 atoms, 36 k-points, bands at 15 k-points): 16 s on 4 vCPUs (Intel Xeon).", "r²SCAN+rVV10+SOC single point with band energies (12 atoms, 24 k-points, bands at 13 k-points): 15 s on 16 vCPUs (Intel Xeon).", "Together these used 18 vCPU-minutes."]}}